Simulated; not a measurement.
{"formula": "Mg2GeSe4", "space_group": "Pnma", "property": "doping limits", "method": {"name": "r²SCAN supercells of the charged native defects, at one k-point, corrected for their size, and set against HSE06's band edges", "program": "VASP 6.6.1, with our DFT code for the band edges and the permittivity, and pydefect 0.10.1 for the correction", "known_error": "Where two crystals' limits differed by 0.75 eV or more, the one with the lower value had reached the higher measured carrier density in 26 of 26 p-type pairs, mostly against three oxides, and 36 of 47 n-type ones, and in wide gaps the limits can be too hopeful by 0.7 eV or more."}, "notes": ["The limits are from vacancies of Mg, Ge and Se; the vacancy of a whole GeSe₄ ion; interstitial Mg, Ge and Se; the antisites Se on Mg, Se on Ge, Mg on Se, Ge on Mg, Mg on Ge and Ge on Se. Net charges are in brackets, with any spin. With its electrons paired, each is taken at its usual charges, or, if it has none, at growing charges of both signs, up to one that is too great for it, and beyond 4 only as far as its ions' full charges lead. Unpaired electrons are tried where one of those states has a level for them. A listed state needn't be the defect's stable one anywhere in the gap, and at a high charge may include carriers that the host traps beside it. No molecular ion was calculated as an interstitial. The supercell has 56 atoms, and its images lie 10.1 Å apart. There, at one mean-value k-point, away from Γ, VASP relaxed 92 defect structures with PBEsol, and then, with r²SCAN, each defect's best at each charge that it held. A relaxation stops, often at its first step in the second functional, once it is predicted to gain under 4 meV more in the first or 8 meV in the second, and that gain is counted. One that runs out of steps may have up to 50 meV left. The size correction (after Kumagai and Oba) uses a static permittivity of 9.8 to 11.5 by axis.", "A limit is the Fermi level at which the first of these native defects costs nothing, and says nothing of whether a dopant dissolves or is shallow.", "The remaining notes are on the crystal's structure and ground state.", "The gap in r²SCAN is typically 20 to 30% too narrow, by our tests."], "caution": "The crystal's structure or ground state is in some doubt; see the notes after the results.", "structure": {"cell": {"a": 13.503, "b": 7.856, "c": 6.341}, "sites": [["Mg", "4a", 0, 0, 0], ["Mg", "4c", 0.2312, 0.25, 0.4968], ["Ge", "4c", 0.4116, 0.25, 0.9108], ["Se", "4c", 0.0709, 0.25, 0.748], ["Se", "4c", 0.4073, 0.25, 0.2787], ["Se", "8d", 0.168, 0.5157, 0.2458]], "relaxed_in": "r²SCAN", "starting_structure": "a calculated one from the Materials Project"}, "values": {"host_band_gap_eV": 2.43, "p_type_limit_above_valence_band_eV": 0.14, "n_type_limit_below_conduction_band_eV": 0.33, "growth_for_these_limits": "the best for each doping"}, "ground_state": {"method": "r²SCAN", "program": "our DFT code", "energy_above_hull_meV_per_atom": 0, "magnetic_order": "none"}, "notes_on_the_results": {"notes": ["Aligned by the mean electrostatic potential, HSE06's valence-band top lies 0.34 eV below r²SCAN's, and its conduction-band bottom 0.22 eV above r²SCAN's, whose gap is 1.87 eV with the supercell's settings. The chemical potentials are bounded by the crystal's competing phases, calculated in our DFT code with r²SCAN at 0 K. Any lower form of its own formula is ignored.", "p-type limit: 0.14 eV, counted from the valence-band top into the gap. With the Fermi level there, Ge on Mg (2+) costs nothing. The mean of this limit and that from DD-RSH-CAM's edge is too near zero to tell whether p-type doping is hindered. This is in the growth that favours p-type doping most, with chemical potentials, counted from the elements at 0 K, of −2.91 eV for Mg, −0.99 eV for Ge and −0.03 eV for Se, in equilibrium with solid MgSe from the Materials Project and solid MgSe₂ from the Materials Project.", "In that growth, with the Fermi level at the valence-band top, the formation energies, in the order in which the donors would pin it, are −0.28 eV for Ge on Mg (2+), −0.11 eV for Se on Mg (2+), 0.00 eV for interstitial Mg (2+), 0.14 eV for interstitial Ge (4+), 0.59 eV for interstitial Ge (3+, spin 1/2), 0.20 eV for Ge on Mg (+, spin 1/2), 0.43 eV for the Se vacancy (2+), 0.58 eV for interstitial Ge (2+), 1.38 eV for the GeSe₄ vacancy (4+), 1.47 eV for Mg on Se (4+), 0.96 eV for Se on Ge (2+), 1.71 eV for Mg on Se (3+, spin 1/2), 1.69 eV for Mg on Se (2+), 0.91 eV for Se on Mg (+, spin 1/2), 1.11 eV for Se on Ge (+, spin 1/2), 1.34 eV for the Se vacancy (+, spin 1/2), 1.80 eV for interstitial Mg (+, spin 1/2), 2.13 eV for interstitial Ge (+, spin 1/2) and 3.60 eV for Mg on Se (+, spin 1/2). Where a defect costs more at a greater charge, by these energies it never takes that charge with the Fermi level in the gap. Ge on Mg (2+) has 6 Se at 2.60 to 2.64 Å, where Mg had 6 Se at 2.71 to 2.76 Å.", "n-type limit: 0.33 eV, counted from the conduction-band bottom into the gap. With the Fermi level there, the Mg vacancy (2−) costs nothing. This is in the growth that favours n-type doping most, with chemical potentials, counted from the elements at 0 K, of −2.42 eV for Mg, 0.00 eV for Ge and −0.53 eV for Se, in equilibrium with elemental Ge and solid MgSe from the Materials Project.", "In that growth, with the Fermi level at the conduction-band bottom, the formation energies, in the order in which the acceptors would pin it, are −0.66 eV for the Mg vacancy (2−), −0.40 eV for Mg on Ge (2−), 1.61 eV for the Ge vacancy (4−), 1.76 eV for the Ge vacancy (3−, spin 1/2), 1.19 eV for the Se vacancy (2−), 1.44 eV for Se on Mg (2−), 2.25 eV for interstitial Se (3−, spin 1/2), 3.04 eV for Mg on Se (4−), 3.62 eV for Se on Mg (4−), 0.92 eV for the Mg vacancy (−, spin 1/2), 1.90 eV for interstitial Se (2−), 2.14 eV for Ge on Se (2−), 3.37 eV for Mg on Se (3−, spin 1/2), 3.40 eV for Se on Mg (3−, spin 1/2), 3.11 eV for Mg on Se (2−), 1.56 eV for Mg on Ge (−, spin 1/2), 2.16 eV for Ge on Se (−, spin 1/2), 2.17 eV for Se on Mg (−, spin 1/2) and 2.66 eV for interstitial Se (−, spin 1/2). Where a defect costs more at a greater charge, by these energies it never takes that charge with the Fermi level in the gap. Around the Mg vacancy (2−), its 6 nearest Se (at first 2.69 to 2.78 Å away) move about 0.05 Å outwards.", "HSE06 often falls short in a gap this wide. DD-RSH-CAM, a hybrid whose exact exchange follows the crystal's screening in r²SCAN, puts the band edges 2.9 eV apart, by our DFT code and without spin–orbit coupling. With its edges in place of HSE06's, the same defects would give a p-type limit of 0.36 eV and an n-type limit of 0.62 eV. In our tests on four oxides and nitrides, published n-type limits lay within about 0.2 eV of DD-RSH-CAM's, and three p-type ones between the two hybrids'.", "The GeSe₄ vacancy (3+), Se on Mg (4+) and Se on Mg (3+) are left out, since each doesn't hold that charge here, and takes electrons from the valence band or from distant atoms. The Se vacancy (−), the Se vacancy (3−) and Mg on Se (−) are left out, since each doesn't hold that charge here, and gives electrons to the conduction band or to distant atoms. Whether a defect holds a charge was tested only in PBEsol or r²SCAN, so a state that is left out might be held with the Fermi level between r²SCAN's band edge and HSE06's. The p-type limit lies beyond r²SCAN's own band edge, so such a state could pin the Fermi level sooner. A hole or an electron in a wide orbital that is made of a band's own states is taken to move with that band's edge from r²SCAN to HSE06. The formation energies above include that change, which is 0.22 eV for Se on Mg (3−, spin 1/2) and 0.34 eV for Mg on Ge (−, spin 1/2).", "The remaining notes are on the crystal's structure and ground state.", "Learned potentials relaxed some other structures of this formula and put them higher, and DFT didn't calculate them, so one may still be lower."]}, "run_times": {"this_property": ["Our DFT code, r²SCAN single point (28 atoms, 18 k-points): 24 s on 4 vCPUs (AMD EPYC).", "Our DFT code, HSE06 single point with band energies (28 atoms, 18 k-points, bands at 1 k-point): 2.7 min on 32 vCPUs (AMD EPYC).", "Our DFT code, r²SCAN single point with band energies (28 atoms, 32 k-points, bands at 4 k-points): 13 s on 16 vCPUs (AMD EPYC).", "Our DFT code, r²SCAN DFPT Γ-point phonons, permittivity and Born charges with their ground state (28 atoms, 24 k-points, further k-points of its own for the field's response): 5.5 min on 16 vCPUs (AMD EPYC).", "pydefect, finite-size charge corrections, 130 runs: 2 to 4 s each on 4 vCPUs, summing to 5.4 min.", "Our DFT code, r²SCAN DFPT permittivity and Born charges with their ground state (28 atoms, 24 k-points, further k-points of its own for the field's response): 1.8 min on 16 vCPUs (AMD EPYC).", "Our DFT code, RPA@r²SCAN dielectric matrix at one q-point with its ground state (28 atoms, 2 k-points, 2,806 empty bands, 100 eV screening cutoff): 2.4 min on 16 vCPUs (AMD EPYC).", "Our DFT code, DD-RSH-CAM single point (28 atoms, 18 k-points): 1.9 min on 32 vCPUs (AMD EPYC).", "Our DFT code, DD-RSH-CAM's screened stand-in single point with band energies (28 atoms, 18 k-points, bands at 1 k-point): 5.2 min on 32 vCPUs (AMD EPYC).", "Its runs, timed or not, include those on the perfect crystal, and any on an element, but not those behind its hull of competing phases."]}}